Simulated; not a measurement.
{"formula": "SrFe2As2", "space_group": "I4/mmm", "property": "relaxed structure and ground state", "method": {"name": "AM05", "program": "VASP 6.6.1", "in_general": "The crystal is relaxed with density functional theory in VASP, a plane-wave PAW code, using AM05, a GGA functional, with spin. DFT starts from a learned potential's guess (PET-MAD or PET-OMat) where that lies near the starting structure, and from the starting structure too where the guess goes far. A few collinear magnetic orders are tried wherever a moment survives, and the relaxation keeps the starting symmetry unless such an order lowers it. All this is at 0 K, for perfectly ordered crystals, without zero-point energy, spin–orbit coupling, a Hubbard U or long-range dispersion forces. VASP gives the energies, forces and stresses, and our own optimiser moves the atoms and the cell, with the stress corrected for the finite cutoff."}, "structure": {"cell": {"a": 3.921, "c": 11.287}, "sites": [["Sr", "2a", 0, 0, 0], ["Fe", "4d", 0, 0.5, 0.25], ["As", "4e", 0, 0, 0.3535]], "relaxed_in": "AM05", "starting_structure": "a measured one from the Crystallography Open Database", "before_relaxation": {"space_group": "I4/mmm", "cell": {"a": 3.924, "c": 12.364}, "sites": [["Sr", "2a", 0, 0, 0], ["Fe", "4d", 0, 0.5, 0.25], ["As", "4e", 0, 0, 0.36]]}}, "values": {"volume_Å3_per_atom": 17.35, "density_g_per_cm3": 6.68, "formation_energy_eV_per_atom": -0.565, "band_gap_eV": 0.0, "magnetic_order": "none"}, "measured": ["Measured at 297 K: a = 3.924 Å and c = 12.364 Å (Journal of Physics: Condensed Matter 20, 452201_1, 2008; COD 9016374). The relaxed volume is 8.8% smaller. In the measured cell, the relaxed fractional coordinates put every atom within 0.08 Å of its measured place. One Sr atom's 8 nearest Fe in the measured crystal lie at a mean of 3.66 Å, and in the relaxed one the same atoms lie at a mean of 3.44 Å. Either the calculation or the measurement may be at fault, since published coordinates are often much less sure than the cell."], "notes_on_the_results": {"notes": ["Relaxed SrFe₂As₂: space group I4/mmm, 5 atoms in the primitive cell, 17.35 Å³ per atom, 6.68 g/cm³", "Neighbours: Sr has 8 As at 3.23 Å [SrAs₈ cube; 2 more As at 3.99 Å]. Fe has 4 As at 2.28 Å and 4 Fe at 2.77 Å [FeAs₄ tetrahedron, angles 105 to 118°]. As has 4 Fe at 2.28 Å and 4 Sr at 3.23 Å. The shortest Sr–Fe distance is 3.44 Å and Sr–Sr 3.92 Å.", "Formation energy: −0.565 eV per atom, from fcc Sr (space group Fm-3m), hcp Fe (space group P6_3/mmc, antiferromagnetic in AM05, unlike the real metal; AM05 puts this form 46 meV per atom lower than bcc Fe) and grey As (space group R-3m).", "Magnetism: no moments. No lower state came from starting with parallel or opposed spins.", "Band gap (AM05): none, so it is a metal. The density of states at the Fermi level, averaged over about 0.1 eV, is 0.51 per eV per atom."]}, "run_times": {"this_calculation": ["VASP, AM05 single point, 24 runs: from 20 s (5 atoms, 288 k-points, light settings) to 21 min (10 atoms, 128 k-points, spin-polarised, light settings) on 16 vCPUs, summing to 79 min.", "VASP, AM05 single point (20 atoms, 108 k-points, spin-polarised, light settings): 8.4 min on 32 vCPUs (AMD EPYC).", "The learned potential PET-OMat, finite-difference Hessian to precondition DFT's relaxation, 8 runs: from 7 s to 13 s (both of those: 10 atoms) on 4 vCPUs (AMD EPYC), summing to 75 s.", "VASP, AM05 relaxation, 8 runs: from 1.9 min (5 atoms, 243 k-points, 5 steps) to 25 min (10 atoms, 100 k-points, spin-polarised, 13 steps) on 16 vCPUs (AMD EPYC), summing to 1.9 h.", "VASP, AM05 single point with band energies (5 atoms, 512 k-points, bands at 128 k-points): 63 s on 16 vCPUs (AMD EPYC).", "Together these used 56 vCPU-hours."]}}